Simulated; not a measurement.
{"formula": "Ti2FeCu", "space_group": "Fm-3m", "property": "magnetic ordering temperature, exchange couplings and magnons", "method": {"name": "r²SCAN linear response, with a classical Monte Carlo", "program": "The DFT code and UppASD 6.0.2"}, "notes": ["The spins are turned slightly, with all the electrons free to relax, and the energy is mapped on E = −Σ J e·e over pairs of unit vectors, so a positive J favours parallel spins.", "The response is on a k-mesh of 1,728 points, with 52 empty bands and a smearing of 0.1 eV.", "The Curie–Weiss temperature is much rougher than an ordering temperature, and can have the wrong sign where couplings compete.", "A coupling's neighbours are the number of such pairs that an atom of its first site has, on average.", "The remaining notes are on the crystal's structure and ground state.", "r²SCAN puts the magnetic metals Cr, Fe and Co too low in energy beside many of their compounds, so one that has been made can seem unstable, most of all where that element is among its competing phases.", "r²SCAN can give a metal moments that are too large, or that the real one lacks, and can choose the wrong order."], "caution": "Some of these results are doubtful; see the notes after them.", "structure": {"cell": {"a": 6.056}, "sites": [["Ti", "8c", 0.25, 0.25, 0.25], ["Fe", "4a", 0, 0, 0], ["Cu", "4b", 0.5, 0.5, 0.5]], "relaxed_in": "r²SCAN", "starting_structure": "a calculated one from the Alexandria database"}, "values": {"curie_temperature_K": 823, "mean_field_temperature_K": 964, "curie_weiss_temperature_K": 964, "model_keeps_the_order": true, "magnon_bandwidth_meV": 358, "mean_spins_within_spheres_μB": {"Fe": 1.75}, "chief_couplings": [{"pair": "Fe–Fe", "distance_Å": 4.28, "neighbours": 12, "J_meV": 14.3}, {"pair": "Fe–Fe", "distance_Å": 6.06, "neighbours": 6, "J_meV": 10.9}, {"pair": "Fe–Fe", "distance_Å": 7.42, "neighbours": 24, "J_meV": 0.7}]}, "ground_state": {"method": "r²SCAN", "program": "dft", "energy_above_hull_meV_per_atom": 53, "magnetic_order": "ferrimagnetic"}, "notes_on_the_results": {"notes": ["In this calculation it is a metal. The moments on Ti (0.71 μB) and Cu (0.11 μB) count as induced, and not as spins.", "All of one atom's couplings add up to: Fe +249 meV. The model fades them out between 7 and 14 Å, and each sum is of the faded ones, though the chief couplings are given whole.", "In the model this order is stable against every small turn, so no spiral, canting or other order lies lower.", "The magnons are from linear spin-wave theory without anisotropy, and the stiffness D of ħω = Dq² is 4810 meV Å². That is an exchange stiffness A of 14 pJ/m. The stiffness is for the crystal's own net moment, which is 0.23 times the sum of the model's spins. With the two so far apart, neither stiffness is given as a value. The higher magnons would be broadened by the electrons' spin flips.", "The remaining notes are on the crystal's structure and ground state.", "Another structure of this formula, one from the Materials Project in space group P4/mmm, lies 23 meV per atom below the crystal."]}, "run_times": {"this_property": ["r²SCAN single point (4 atoms, 7×7×7 k-mesh, spin-polarised, light settings): 3 s on 4 vCPUs (AMD EPYC).", "r²SCAN single point with exchange couplings (4 atoms, 12×12×12 k-mesh, spin-polarised): 2.4 min on 4 vCPUs (AMD EPYC).", "UppASD, classical Heisenberg Monte Carlo temperature scan with the model's ground state and spin waves (1 spin and 100 couplings per cell, supercells of some thousands of spins): 20 s on 16 vCPUs (Intel Xeon).", "Together these used 15 vCPU-minutes."]}}